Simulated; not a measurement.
{"formula": "YAg2Ge2", "space_group": "I4/mmm", "property": "relaxed structure and formation energy", "method": {"name": "r²SCAN", "program": "dft", "known_error": "On alloys and other crystals with few anions or none in our tests, it missed measured formation enthalpies by 0.05 eV per atom and volumes by 1.5% on average. Its competing phases and elements may have used any of our builds. Put on one zero, their energies agreed within 0.13 meV per atom in nine of ten, but about one magnetic run in fifty ended in another state."}, "notes": ["A learned potential took the relaxation's first steps, and DFT finished it. No distortion of lower symmetry was looked for, except any that an order of spins or orbitals brings, so the crystal may be unstable against one.", "The hull is built from a list of measured and predicted phases of these elements, in the same method. Most of those were relaxed by a learned potential and then loosely by DFT, which in a few left the potential's cell as it was.", "In our tests the cohesive energies of 22 transition metals missed by 0.4 eV per atom on average, and a compound carries its elements' errors in proportion.", "The states at the Fermi level are averaged over about 0.1 eV.", "The formation energy is relative to hcp Y (ferromagnetic in r²SCAN, unlike the real metal; the moments lower that metal by about 40 meV per Y atom), fcc Ag and diamond Ge.", "Our list of phases has no other structure of this formula, so none was compared."], "values": {"formation_energy_eV_per_atom": -0.392, "energy_above_hull_meV_per_atom": 40, "cohesive_energy_eV_per_atom": 3.92, "band_gap_eV": 0.0, "states_at_fermi_level_per_eV_per_atom": 0.2, "unenhanced_sommerfeld_coefficient_mJ_per_K2_per_mol_of_atoms": 0.46, "density_g_per_cm3": 7.62, "volume_Å3_per_atom": 19.62, "magnetic_order": "none", "dimensions_of_bonding": 3, "is_polar": false, "nearest_neighbours_Å": {"Ge–Ge": 2.4, "Ag–Ge": 2.63, "Y–Ge": 3.2}, "neighbours": {"Y": "8 Ge at 3.20 Å and 8 Ag at 3.49 Å", "Ag": "4 Ge at 2.63 Å, 4 Ag at 2.96 Å and 4 Y at 3.49 Å", "Ge": "1 Ge at 2.40 Å, 4 Ag at 2.63 Å and 4 Y at 3.20 Å"}, "lowest_mixture_of_other_formulas": [{"formula": "YAgGe", "space_group": "P-62m", "share_of_atoms": 0.6, "formation_energy_eV_per_atom": -0.72, "structure_is_from": "the Materials Project"}, {"formula": "Ag", "share_of_atoms": 0.2}, {"formula": "Ge", "share_of_atoms": 0.2}], "energy_above_that_mixture_meV_per_atom": 40}, "structure": {"cell": {"a": 4.191, "c": 11.169}, "sites": [["Y", "2a", 0, 0, 0], ["Ag", "4d", 0, 0.5, 0.25], ["Ge", "4e", 0, 0, 0.3927]], "relaxed_in": "r²SCAN", "before_relaxation": {"source": "a calculated one from the Open Quantum Materials Database", "space_group": "I4/mmm", "cell": {"a": 4.216, "c": 11.277}, "sites": [["Y", "2a", 0, 0, 0], ["Ag", "4d", 0, 0.5, 0.25], ["Ge", "4e", 0, 0, 0.3927]]}}, "notes_on_the_results": {"notes": ["The relaxed crystal is itself among the listed phases, one built by analogy with a form of SmAg₂Ge₂.", "No lower state came from starting with parallel spins."]}, "run_times": {"relaxation_and_ground_state": ["The learned potential PET-MAD, first guess at the structure, which DFT may not use (5 atoms): 13 s on 4 vCPUs (AMD EPYC).", "r²SCAN single point, 5 runs (5 atoms): from 5 s to 17 s (both of those: 400 k-points, spin-polarised, light settings) on 4 vCPUs (Intel Xeon), summing to 44 s.", "r²SCAN relaxation, 2 runs (5 atoms, 5 steps): 8 s (400 k-points) and 14 s (864 k-points) on 4 vCPUs (Intel Xeon).", "r²SCAN single point with band energies (5 atoms, 512 k-points, bands at 187 k-points): 9 s on 4 vCPUs (Intel Xeon).", "Together these used 5.9 vCPU-minutes."]}}